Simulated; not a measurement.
{"formula": "CsNpS2", "space_group": "P6_3/mmc", "property": "magnetic ordering temperature, exchange couplings and magnons", "method": {"name": "r²SCAN+rVV10 fit to collinear orders' energies, with a classical Monte Carlo", "program": "The DFT code and UppASD 6.0.2", "known_error": "Our tests had too few crystals with such spins to give its error."}, "notes": ["These values belong to the calculated collinear order, which may well not be the real one, and another order would have others.", "The couplings are from the energies of collinear orders, with the relaxed crystal held. 11 runs were made, in cells of up to 32 atoms. The k-meshes have 24 to 98 points. The order's distortion, which is averaged out of the structure, is left out of these runs too. It lowers the calculated order, so the model can understate that order's stability and its ordering temperature.", "The Curie–Weiss temperature is much rougher than an ordering temperature, and can have the wrong sign where couplings compete.", "With the same couplings, quantum spins S would have mean-field and Curie–Weiss temperatures (S + 1)/S times as large as these classical ones.", "The remaining notes are on the crystal's structure and ground state.", "A partly filled 5f shell has several states in r²SCAN, and a calculation can end in one that is up to 0.1 eV per atom above the lowest, with another gap and another ranking of the magnetic orders.", "The ground state's moments on neptunium are the spins alone, without the orbital moments that spin–orbit coupling brings. The real moments on neptunium, and their order, may be quite different, or they may vanish.", "r²SCAN puts the filled 5f levels of neptunium too high and the empty ones too low, so the real gap may be much wider than r²SCAN's.", "With spin–orbit coupling a gap in r²SCAN+rVV10 is usually too narrow, so it needn't be nearer the real one than the gap without.", "r²SCAN+rVV10 can choose the wrong magnetic order, or give one to a crystal that really has none."], "caution": "Some of these results are doubtful; see the notes after them.", "values": {"curie_temperature_K": null}, "structure": {"cell": {"a": 4.178, "c": 16.068}, "sites": [["Cs", "2c", "1/3", "2/3", 0.25], ["Np", "2a", 0, 0, 0], ["S", "4f", "1/3", "2/3", 0.5935]], "relaxed_in": "r²SCAN+rVV10", "starting_structure": "a calculated one from the Alexandria database"}, "ground_state": {"method": "r²SCAN+rVV10", "program": "dft", "energy_above_hull_meV_per_atom": 0, "magnetic_order": "ferromagnetic", "kind_of_order_is_decided_in_this_method": false}, "notes_on_the_results": {"notes": ["Because of the f moments of Np, none of the figures below is given as a value.", "They are fitted to E = −Σ J e·e over pairs of unit vectors, so a positive J favours parallel spins. There are 4 couplings, out to 8.4 Å, which take in those of longer bonds. Of the couplings, 1 is too small to tell from none, and taken as none. The fit misses the energies by 0.11 meV per spin, where those energies span 19 meV per spin. The spins are Np 4.0 μB, by the orders' net moments. Spin–orbit coupling is left out, and the functional describes the f moments of Np badly, so what follows may be far from the truth. One of the orders lies 6.5 meV per spin below the calculated order.", "The chief couplings in meV, each with the first atom's number of such neighbours: Np–Np +6.13 (6 at 4.18 Å), −3.10 (6 at 7.24 Å), −1.58 (6 at 8.36 Å).", "All of one atom's couplings add up to: Np +8.74 meV.", "Cooled in UppASD, the model ends in a spiral or canted state, 7.2 meV per spin below this order. That gain is 62.2% of the cooled state's energy. In that state the Np–Np pairs at 4.18 Å that are parallel in this order have a mean cosine of +0.50, and the Np–Np pairs at 7.24 Å that are parallel in this order have a mean cosine of −0.11.", "In a classical Monte Carlo (UppASD) the cooled state orders at 39 K, against 89 K in mean field. That state isn't the collinear order that was calculated. In two directions or three the order has next to no stiffness against a slow twist, since its couplings are weak there, or cancel. The Monte Carlo's figure then rests on what little holds the order together, and on the shape of the sample that was simulated, so it isn't given as a value. Whether and where the real crystal orders would also depend on quantum fluctuations and on the anisotropy, which is left out. The Curie–Weiss temperature is +34 K for these classical spins.", "The remaining notes are on the crystal's structure and ground state.", "The magnetic order is undecided, since the lowest states are too close to rank with confidence.", "A distortion to a lower symmetry shifts atoms by up to 0.01 Å, which is averaged out in the structure that is given."]}, "run_times": {"this_property": ["r²SCAN+rVV10 single point, 9 runs (spin-polarised): from 33 s (16 atoms, 40 k-points) to 17 min (32 atoms, 24 k-points) on 16 vCPUs, summing to 53 min.", "r²SCAN+rVV10 single point, 2 runs (8 atoms, 98 k-points, spin-polarised): 88 to 89 s each on 4 vCPUs (Intel Xeon).", "UppASD, classical Heisenberg Monte Carlo temperature scan with the model's ground state (2 spins and 18 couplings per cell, supercells of some thousands of spins): 51 s on 16 vCPUs (AMD EPYC).", "Together these used 15 vCPU-hours."]}}